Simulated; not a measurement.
{"formula": "CdRh2S4", "space_group": "Fd-3m", "property": "relaxed structure and formation energy", "method": {"name": "r²SCAN", "program": "dft", "known_error": "On compounds other than oxides and halides in our tests, it missed measured formation enthalpies by 0.06 eV per atom and volumes by 1.6% on average. Its competing phases and elements may have used any of our builds. Put on one zero, their energies agreed within 0.13 meV per atom in nine of ten, but about one magnetic run in fifty ended in another state."}, "notes": ["A learned potential took the relaxation's first steps, and DFT finished it. No distortion of lower symmetry was looked for, except any that an order of spins or orbitals brings, so the crystal may be unstable against one.", "The hull is built from a list of measured and predicted phases of these elements, in the same method. Most of those were relaxed by a learned potential and then loosely by DFT, which in a few left the potential's cell as it was.", "In our tests the cohesive energies of 22 transition metals missed by 0.4 eV per atom on average, and a compound carries its elements' errors in proportion.", "The formation energy is relative to hcp Cd, fcc Rh and orthorhombic S₈.", "Our list of phases has no other structure of this formula, so none was compared."], "values": {"formation_energy_eV_per_atom": -0.685, "energy_above_hull_meV_per_atom": 0, "cohesive_energy_eV_per_atom": 4.08, "band_gap_eV": 1.07, "gap_is_direct": false, "least_direct_gap_eV": 1.17, "density_g_per_cm3": 5.59, "volume_Å3_per_atom": 18.96, "magnetic_order": "none", "dimensions_of_bonding": 3, "is_polar": false, "nearest_neighbours_Å": {"Rh–S": 2.38, "Cd–S": 2.52}, "neighbours": {"Cd": "4 S at 2.52 Å [CdS₄ tetrahedron]", "Rh": "6 S at 2.38 Å [RhS₆ octahedron, angles 81 to 99°]", "S": "3 Rh at 2.38 Å and 1 Cd at 2.52 Å"}, "shortest_distances_of_other_pairs_Å": {"Rh–Rh": 3.61}, "lowest_mixture_of_other_formulas": [{"formula": "Rh2S3", "space_group": "Pbcn", "share_of_atoms": 0.714, "formation_energy_eV_per_atom": -0.626, "structure_is_from": "the Materials Project"}, {"formula": "CdS", "space_group": "P6_3mc", "share_of_atoms": 0.286, "formation_energy_eV_per_atom": -0.81, "structure_is_from": "the Materials Project"}], "energy_above_that_mixture_meV_per_atom": -7}, "structure": {"origin_choice": 2, "cell": {"a": 10.201}, "sites": [["Cd", "8a", 0.125, 0.125, 0.125], ["Rh", "16d", 0.5, 0.5, 0.5], ["S", "32e", 0.2677, 0.2677, 0.2677]], "relaxed_in": "r²SCAN", "before_relaxation": {"source": "a guess, made by putting other elements into a structure that a learned potential had relaxed, and scaling its cell", "space_group": "Fd-3m", "origin_choice": 2, "cell": {"a": 10.15}, "sites": [["Cd", "8a", 0.125, 0.125, 0.125], ["Rh", "16d", 0.5, 0.5, 0.5], ["S", "32e", 0.2699, 0.2699, 0.2699]]}}, "notes_on_the_results": {"notes": ["Through its 4 S, Cd shares corners with 12 Rh. Through its 6 S, Rh shares edges with 6 Rh, and corners with 6 Cd.", "The relaxed crystal is itself among the listed phases, one from our own calculations.", "No moments survive from a start with parallel spins.", "The band gap is indirect, from a point near k = (0.66, 0.66, 0) to a point near k = (0.89, 0, 0). The least direct gap lies at a point near k = (0.89, 0, 0). Here k is in the reciprocal axes of the conventional cell.", "At its size, the gap in r²SCAN is typically 20 to 40% too narrow, by our tests, and can be under half the real one."]}, "run_times": {"relaxation_and_ground_state": ["The learned potential PET-MAD, first guess at the structure, which DFT may not use (14 atoms): 11 s on 4 vCPUs (AMD EPYC).", "r²SCAN single point, 2 runs (14 atoms): 6 s (5×5×5 k-mesh) and 9 s (4×4×4 k-mesh, spin-polarised) on 4 vCPUs (AMD EPYC).", "r²SCAN relaxation (14 atoms, 4×4×4 k-mesh, 4 steps): 10 s on 4 vCPUs (AMD EPYC).", "r²SCAN single point with band energies, 3 runs (14 atoms, 4×4×4 k-mesh): from 9 s (bands at 22 k-points) to 11 s (bands at 15 k-points) on 4 vCPUs (AMD EPYC), summing to 29 s.", "Together these used 4.3 vCPU-minutes."]}}